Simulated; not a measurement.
{"formula": "Tb3Cu3Sb4", "space_group": "I-43d", "property": "piezoelectric response", "method": {"name": "r²SCAN, from the Berry phases and stresses of strained cells, the Born charges and the vibrations at Γ, at 0 K", "program": "our DFT code", "known_error": "In our tests of r²SCAN on three crystals like wurtzite, d₃₃ was 2 to 20% from the measured one, and a soft crystal's coefficients, or those whose electrons' and atoms' parts largely cancel, can be much further off; none of those tests used our PAW files with 4f in the core."}, "notes": ["The coefficients are the independent ones of one domain, in Voigt's notation, with x along a and y in the plane of a and b. e is for a held strain, and d for a free crystal. Both change sign in the inverted crystal.", "The values leave out spin–orbit coupling.", "The remaining notes are on the crystal's structure and ground state.", "Tb is calculated as trivalent, with its 4f electrons held in the core, so their moment and levels are left out. Its PAW file is pslibrary's, regenerated with an added f projector that was set by agreement with VASP.", "With spin–orbit coupling a gap in r²SCAN is usually too narrow, so it needn't be nearer the real one than the gap without.", "The ground state's values with spin–orbit coupling are our DFT code's without it, plus the changes that VASP finds in r²SCAN, since our DFT code can't add it with our PAW files that hold 4f electrons in the core."], "caution": "The crystal's structure or ground state is in some doubt; see the notes after the results.", "values": {"largest_longitudinal_e_C_per_m2": 0.8, "largest_longitudinal_d_pC_per_N": 7.2, "largest_shear_d_pC_per_N": 12.4, "size_of_hydrostatic_d_pC_per_N": 0.0, "largest_longitudinal_g_mV_m_per_N": 25.9, "largest_thickness_coupling_k2_percent": 1.5, "largest_shear_thickness_coupling_k2_percent": 3.1, "largest_clamped_film_e31f_C_per_m2": 0.74, "largest_harvesting_figure_GPa": 2.0, "e_C_per_m2": {"e14": -0.69}, "d_pC_per_N": {"d14": -12.4}, "elastic_constants_GPa": {"C11": 159, "C12": 46.0, "C44": 55.7}}, "structure": {"cell": {"a": 9.564}, "sites": [["Tb", "12a", 0.375, 0, 0.25], ["Cu", "12b", 0.875, 0, 0.25], ["Sb", "16c", 0.0787, 0.0787, 0.0787]], "relaxed_in": "r²SCAN", "starting_structure": "a calculated one from the Materials Project"}, "ground_state": {"method": "r²SCAN", "program": "our DFT code", "energy_above_hull_meV_per_atom": 0, "magnetic_order_without_4f_moments": "none"}, "notes_on_the_results": {"notes": ["The longitudinal e is largest in size along [111], at −0.80 C/m². Of that, −0.11 comes from the electrons with the atoms held, and −0.69 from the atoms' shifts, to which the vibration at 126 cm⁻¹ (54% Tb and 37% Sb, by kinetic energy) gives −0.44.", "A plate's most nearly longitudinal thickness vibration has a coupling k² of up to 1.5%, with the plate's normal along [111]. Along it, the static permittivity with the cell held is 30.3, and the stiffness against stretching is 158 GPa. A shear thickness vibration's k² is up to 3.1%, with the normal along [110]. Its motion is along (x, y, z) = (0.00, 0.00, 1.00), with an e of 0.69 C/m² in size and a stiffness at zero field of 55.7 GPa. The static permittivity along that normal is 30.3.", "In a film that its substrate holds in the plane, the transverse coefficient e₃₁,f, which is the charge on its faces for a stretch in the plane, is up to 0.74 C/m² in size, with the film's normal along (x, y, z) = (0.38, 0.38, 0.84). With that normal, e₃₁,f is +0.74 C/m² for a stretch along (x, y, z) = (0.71, −0.71, 0.00), against +0.07 for one across that. Of the +0.74, +0.10 comes from the electrons with the atoms held, and +0.64 from the atoms' shifts, to which the vibration at 126 cm⁻¹ (54% Tb and 37% Sb, by kinetic energy) gives +0.41. The harvesting figure e₃₁,f²/ε is up to 2.0 GPa, with the normal along (x, y, z) = (0.38, 0.38, 0.85), where the film's relative permittivity is 30.9.", "In size, the largest longitudinal d is 7.2 pC/N, along [111]. The largest voltage coefficient g of a plate with electrodes on its faces, which is d over the free crystal's permittivity, both along its normal, is 25.9 mV m/N, along [111]. The largest shear coefficient of any cut is 12.4 pC/N in size, with the field along [001], and the shear in the plane normal to the field. The crystal isn't polar, so an equal pressure on all sides gives no polarisation.", "The remaining notes are on the crystal's structure and ground state.", "The ground state's band edges weren't searched for again with spin–orbit coupling, so its gap with that may be too wide.", "Without spin–orbit coupling, a narrow gap in r²SCAN of a compound of Sb, Te, Hg or Tl can be too wide as well as too narrow."]}, "run_times": {"this_property": ["Our DFT code, r²SCAN DFPT Γ-point phonons, permittivity and Born charges with their ground state (20 atoms, 5×5×5 k-mesh): 63 min on 16 vCPUs (Intel Xeon).", "Our DFT code, r²SCAN single point with Berry-phase polarisation (20 atoms, 6×6×6 k-mesh): 1.9 min on 4 vCPUs (Intel Xeon).", "Our DFT code, r²SCAN single point with Berry-phase polarisation, 2 runs (20 atoms, 6×6×6 k-mesh): 60 s each on 16 vCPUs (Intel Xeon).", "Together these used 17 vCPU-hours."]}}